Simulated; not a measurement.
{"property": "migration barrier of a dopant or an impurity", "host": "TaN", "host_structure": "WC-type", "guest": "Mo", "defect": "Mo on a site of Ta, paired with a vacancy of Ta", "definition": "The highest point of the lowest path that was found on which the guest can travel without end in at least one direction, counted from the defect's lowest form (a form is a relaxed local minimum). As for diffusion in equilibrium, the path needn't pass through that form, though a guest that starts there has to get out of it first. Only paths on which the vacancy stays within 4.2 Å of the guest's site count, so the path has any way that the vacancy needs round the guest as well as their exchange. At most one host atom may be on a site of another element, and it has to stay near the guest. It leaves out the energy to form the vacancy.", "method": "Plane-wave PAW DFT in our DFT code, on the host's r²SCAN lattice, with the supercell fixed and all atoms free. Forms were relaxed from many starts and joined by climbing-image elastic bands, in r²SCAN at 420 eV, in 96 sites with 2×2×2 k-points. In all it took 23 relaxations and 29 bands in r²SCAN. r²SCAN's barrier is from single points on the deciding structures, at 520 eV with 5×5×4 k-points. It has no spin polarisation. There is no zero-point, thermal, spin–orbit or added dispersion term.", "known_errors": "r²SCAN missed 10 measured activation energies of solutes in Cu and Al by 0.23 eV on average (at worst 0.56 too low). No other host was checked. The search can miss a lower form or path. A second one, with other random starts and twice the effort, moved 3 of 97 barriers by over 0.1 eV. VASP, on the same structures, came within 0.02 eV of 18 r²SCAN barriers of closed-shell defects in hosts with a gap, on average, and 0.11 at worst.", "migration_barrier_eV": {"r2SCAN": 3.8}, "r2SCAN_barrier_is_for_travel": "within the (0 0 1) plane", "highest_hop_in_which_the_guest_moves": {"top_over_the_lowest_form_eV": {"r2SCAN": 3.8}, "top_over_its_own_lower_end_in_r2SCAN_as_relaxed_eV": 3.77}, "directions": {"about": "These are r²SCAN's as relaxed, and those by extent count from form A. Directions and planes are in the conventional cell, and stand for their equivalents, which together may span more dimensions than one path does. All but the lowest had a lighter search, and so are upper bounds.", "r2SCAN_barriers_by_extent_of_travel_eV": {"within the (0 0 1) plane": 3.81, "in all three dimensions": 3.91}}, "path": {"about": "Structures and energies here are r²SCAN's as relaxed, before the final single points, and energies count from form A. A letter stands for all of a form's copies by symmetry, and a hop may be taken either way. Up to five of the lowest forms are listed, with those on the path. Other atoms than those named may lie well off their sites.", "forms": {"A": {"r2SCAN_energy_eV": 0.0, "is": "Mo on a site of Ta, with a site of Ta empty 4.1 Å from its own. Nearest to the guest are 6 N at 2.14 to 2.23 Å."}, "B": {"r2SCAN_energy_eV": 0.04, "is": "Mo on a site of Ta, with a site of Ta empty 2.9 Å from its own. Nearest to the guest are 6 N at 2.21 to 2.24 Å."}, "C": {"r2SCAN_energy_eV": 0.13, "is": "Mo on a site of Ta, with a site of Ta empty 2.9 Å from its own. Nearest to the guest are 6 N at 2.21 to 2.27 Å."}, "D": {"r2SCAN_energy_eV": 1.03, "is": "Mo between the sites, which leaves two sites empty, 2.9 Å apart. Nearest to the guest are 3 N at 1.94 Å."}, "E": {"r2SCAN_energy_eV": 1.92, "is": "Mo on a site of Ta, with a site of Ta empty 2.9 Å from its own. Nearest to the guest are 6 N at 2.12 to 2.25 Å."}}, "hops": [{"hop": 1, "between": ["E", "A"], "largest_moves": "Ta by 1.4 Å", "r2SCAN_energies_along_it_eV": [1.92, 2.09, 1.78, 0.62, 0.0]}, {"hop": 2, "between": ["B", "E"], "largest_moves": "Ta by 1.3 Å", "r2SCAN_energies_along_it_eV": [0.04, 0.72, 1.66, 2.01, 1.92]}, {"hop": 3, "between": ["B", "B"], "largest_moves": "Mo by 3.0 Å", "r2SCAN_energies_along_it_eV": [0.04, 1.23, 2.94, 3.76, 3.81, 3.01, 1.25, 0.05], "is_the_highest": true, "its_moments_or_occupations_change_on_the_way": true}, {"hop": 4, "between": ["B", "B"], "largest_moves": "Ta by 2.8 Å", "r2SCAN_energies_along_it_eV": [0.04, 0.78, 2.35, 3.45, 3.62, 3.25, 1.14, 0.06]}, {"hop": 5, "between": ["B", "B"], "largest_moves": "Ta by 2.8 Å", "r2SCAN_energies_along_it_eV": [0.04, 1.19, 2.79, 3.16, 3.13, 2.54, 1.06, 0.04]}], "a_sequence_of_hops_that_repeats": [1, 2, 3, 4, 5, 2, 1], "at_the_highest_saddle": "Nearest to the guest are 2 N at 1.91 Å."}, "r2SCAN_as_relaxed_by_sites_in_the_supercell_eV": {"96": 3.81}, "structures": {"about": "The cells are the host's r²SCAN ones. The atoms are those within 4.5 Å of the guest, in Å from it, as r²SCAN relaxed them. The saddle needn't lie beside the lowest form.", "space_group": "P-6m2 (187)", "conventional_cell_ang": [[2.936, 0.0, 0.0], [-1.468, 2.543, 0.0], [0.0, 0.0, 2.885]], "supercell_ang": [[0.0, -10.171, 0.0], [-8.808, 5.085, 0.0], [0.0, 0.0, -11.538]], "lowest_form": ["Mo 0.00 0.00 0.00", "N 1.39 -0.87 -1.38", "N 1.49 -0.83 1.41", "N -1.47 -0.84 1.43", "N -1.48 -0.84 -1.44", "N 0.01 1.71 1.43", "N 0.02 1.71 -1.44", "Ta 0.04 -0.01 -2.87", "Ta 0.01 0.02 2.88", "Ta 1.46 -2.51 0.00", "Ta -1.48 -2.52 0.00", "Ta -2.93 0.01 0.00", "Ta -1.45 2.55 0.00", "Ta 2.93 0.01 -0.13", "Ta 1.47 2.57 0.00", "N 0.00 -3.37 1.44", "N 2.93 1.70 1.42", "N 0.00 -3.38 -1.45", "N -2.92 1.70 -1.44", "N -2.93 1.71 1.44", "N 2.93 1.80 -1.40", "Ta 1.46 -2.48 -2.89", "Ta 1.47 -2.52 2.89", "Ta -1.46 -2.53 2.89", "Ta -2.93 0.02 -2.88", "Ta -1.47 -2.54 -2.88", "Ta -1.45 2.55 -2.88", "Ta -2.93 0.02 2.89", "Ta 2.94 0.02 2.89", "Ta -1.46 2.56 2.89", "Ta 1.48 2.55 2.88", "Ta 1.51 2.54 -2.88"], "highest_saddle": ["Mo 0.00 0.00 0.00", "N -0.17 -0.99 1.63", "N -0.17 -0.99 -1.63", "N 1.25 1.71 -1.46", "N 1.25 1.71 1.46", "Ta -0.16 -2.59 0.00", "Ta -0.17 2.60 0.00", "N -1.60 1.74 -1.46", "N -1.60 1.74 1.46", "Ta 1.32 -0.05 -2.83", "Ta 1.32 -0.05 2.83", "Ta -1.66 -0.04 2.81", "Ta -1.66 -0.04 -2.81", "N 2.86 -0.94 -1.51", "N 2.86 -0.94 1.51", "N -3.19 -0.94 -1.49", "N -3.19 -0.94 1.49", "Ta 2.72 2.49 0.00", "Ta 2.76 -2.53 0.00", "Ta -0.17 2.52 -2.88", "Ta -0.17 2.52 2.89", "Ta -0.17 -2.61 -2.91", "Ta -0.17 -2.61 2.91", "N 1.30 -3.42 1.43", "N 1.30 -3.42 -1.43", "Ta -3.06 2.50 0.00", "Ta -3.11 -2.55 0.00", "N -1.64 -3.42 -1.43", "N -1.64 -3.42 1.43", "Ta 4.20 -0.07 0.00", "N -0.17 -0.88 -4.32", "N -0.17 -0.88 4.32", "N -0.17 4.24 -1.45", "N -0.17 4.24 1.45"]}, "warnings_in_any_run_including_those_set_aside": {"cutoff_below_recommended": "The cutoff of 420 eV is below the recommended 500 eV.", "neb_end_point": "The last end point has a residual force of 0.147 eV/Å, so the barrier from this end point is underestimated.", "neb_electronic_states": "The barrier may be based on energies from two different electronic states."}, "run_times": ["a stretch of the search, which is many r²SCAN relaxations and elastic bands, in our DFT code, 3 runs (95 atoms): 524 to 6,714 s each on 16 vCPUs (AMD EPYC).", "r²SCAN single point, at the higher cutoff and on the finer mesh, in our DFT code, 6 runs (95 atoms): 286 to 437 s each on 16 vCPUs (AMD EPYC)."]}